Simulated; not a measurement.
{"step": "SiH4* → SiH3* + H*", "face": "Ru(10-11)", "about": "Part of a network of reactions for the thermal atomic layer deposition of Ru on itself. The slab was cut from the crystal at rev-vdW-DF2's lattice (a = 2.711, c = 4.276 Å), and is 6.5 Å thick, with its lowest 50% of atoms held. In rev-vdW-DF2 its surface energy is 10% above that of the lowest face that was tried, (0001). In rev-vdW-DF2's tests of this slab with Cl, CO and an adatom, a finer k-mesh than the energies' moved an energy of adsorption by up to 0.02 eV (1.0%), a wider cell (where the site was the same) by 0.008 eV (0.4%), and more held layers by 0.09 eV (4.8%), where the percentages are of those energies' mean size.", "method": "Plane-wave PAW DFT in our DFT code. rev-vdW-DF2 made the structures and vibrations, from starts that learned potentials proposed, and r²SCAN+rVV10, optB88-vdW and RPBE are single points on those structures. optB88-vdW is close kin to rev-vdW-DF2, so their agreement shows little, and RPBE has no dispersion, so it binds large fragments too weakly. A star marks what is adsorbed. Each fragment is alone in its cell on a clean face, where a film that grows is crowded and rough. Energies are electronic, with no zero-point energy unless they say so. The slab is Ru56, with its lowest 28 atoms held, in a cell of 0.93 nm² by 22.5 Å, with a dipole correction. Its k-mesh is 2×2 shifted for structures and 3×3 for energies, which are extrapolated from a Gaussian smearing of 0.2 eV. Each energy had a search for lower electronic states. rev-vdW-DF2's also tested for a magnet, and the other methods have spin only where it found one. Wavenumbers are with the slab held still, so by the reduced mass the stretch of a bond to one of its atoms is too low, by up to about half where that atom is much the lighter. Reactants and products are each at their lowest found, and apart, from runs that aren't among those timed here. For a metal complex that any cycle doses, a whole silane, H2, O2, O3 and N2O, that is only among the forms in which it lands from the gas. Free molecules and solids were relaxed in rev-vdW-DF2 too, in cells and meshes of their own, and each method has one cutoff for them and the slab. Atoms count as bonded within 1.22 times the sum of their covalent radii plus 0.1 Å, and hollows of different stacking aren't told apart.", "search": "The learned potential PET-MAD began 18 scans and 40 guesses with the bonds half made, and refined the lowest, which it also tried at 24 other places. Another learned potential climbed from 32 copies of the lowest tops. DFT tried 1 of the lowest paths, and a lower one may exist. Moves between sites and conformers are taken to be faster than the step. One calculator jumped between all these structures, which is the likely cause of any warning on its trajectory's energy.", "known_errors": ["Against 15 barriers of small molecules on Ru, Rh, Ir and NiAl, derived from measurements (three are those of functionals that match molecular beams, one of them RPBE), the mean absolute error was 0.41 eV (46% of the mean size) in rev-vdW-DF2, 0.50 (55%) in r²SCAN+rVV10, 0.35 (39%) in optB88-vdW and 0.16 (18%) in RPBE. On average rev-vdW-DF2 put the 7 from the gas 0.56 eV (77%) too low, the 5 splittings on the surface 0.29 eV (31%) too low and the 3 recombinations 0.28 eV (22%) too high. In rev-vdW-DF2, 29 differences between them of over 0.2 eV (0.87 on average) were 58% off, and 86% had the right sign. So rev-vdW-DF2 missed our pass mark (0.2 eV and 25%, with differences under 50% off and 85% right in sign). RPBE met it. Trends between faces are barely tested. No measured case had a halogen, a precursor or a large ligand, or was on Mo or a silicide.", "A random 162 steps were searched again on PET-MAD alone, about three times as hard and from another seed. In rev-vdW-DF2 its top was over 0.1 eV lower (about 14% of a typical barrier) in 24, and that much higher in 11. Only 10 of the lower ones were converged saddles that lead to the products, and those were at most 0.5 eV lower.", "As a test of the program alone, VASP made r²SCAN+rVV10 single points on the same structures for 1099 steps of smaller fragments without spin. Its barriers differed from our DFT code's by a mean 0.004 eV (0.6% of their mean size), and by at most 0.03."], "outcome": "In DFT a rough band between a minimum of the reactants and one of the products showed no saddle above both, so the top is the highest minimum on it.", "top_above_the_reactants_eV": {"rev-vdW-DF2": 0.0, "r²SCAN+rVV10": 0.0, "optB88-vdW": 0.0, "RPBE": 0.0, "range": "0.00 eV, of values near zero (0.00 eV without RPBE)"}, "top_above_the_free_molecule_eV": {"rev-vdW-DF2": -2.22, "r²SCAN+rVV10": -2.57, "optB88-vdW": -2.09, "RPBE": -1.6, "range": "0.97 eV, 46% of their mean size (0.48 eV without RPBE)", "signs": "agree"}, "reaction_energy_eV": {"rev-vdW-DF2": -1.04, "r²SCAN+rVV10": -1.18, "optB88-vdW": -0.92, "RPBE": -0.9, "range": "0.28 eV, 28% of their mean size (0.26 eV without RPBE)", "signs": "agree"}, "rates": {"about": "By transition-state theory, at kT/h over the highest in free energy of the top and the two sides, with no tunnelling, diffusion or count of equivalent paths. Where two fragments meet, a constant is per site, and is to be multiplied by both coverages. The adsorbate's atoms vibrate harmonically on a rigid slab, with imaginary modes and those under 50 cm⁻¹ raised to that, which understates the entropy of what is loosely bound.", "°C": [200, 300, 400], "forward": "In every method its free energy only falls, so it's at the theory's ceiling of kT/h, about 1e13 per s.", "backward": {"rev-vdW-DF2_zero_point_change_to_the_top_eV": -0.01, "rev-vdW-DF2_prefactor_over_the_top_at_300_°C_per_s": "3.2e+14", "log10_rate_constant_per_s": {"rev-vdW-DF2": [3.1, 5.2, 6.7], "r²SCAN+rVV10": [1.7, 4.0, 5.7], "optB88-vdW": [4.4, 6.3, 7.6], "RPBE": [4.6, 6.4, 7.7], "range": [2.9, 2.4, 2.0], "range_without_RPBE": [2.7, 2.3, 1.9]}}, "from_the_gas": {"about": "Of an ideal gas that is trapped at every collision, and then either leaves or takes this step, on 15 sites a nm².", "collisions_per_site_and_s_at_10_Pa": [14000.0, 13000.0, 12000.0], "log10_chance_per_collision": {"rev-vdW-DF2": [0.0, 0.0, 0.0], "r²SCAN+rVV10": [0.0, 0.0, 0.0], "optB88-vdW": [0.0, 0.0, 0.0], "RPBE": [0.0, 0.0, 0.0], "range": [0.0, 0.0, 0.0], "range_without_RPBE": [0.0, 0.0, 0.0]}}}, "in_rev-vdW-DF2": {"apart": {"SiH4*": "Si to 2 Ru; H to 1 Ru (×2)", "H*": "H to 3 Ru", "SiH3*": "Si to 3 Ru; H to 1 Ru (×2)"}, "along_the_path": {"before": {"eV_against_the_top_on_the_structures_mesh": 0.0, "parting_Si1–H3_Å": 1.93, "bonded": "Si to 2 Ru; H to 1 Ru (×2)"}, "top": {"eV_against_the_top_on_the_structures_mesh": 0.0, "parting_Si1–H3_Å": 1.93, "bonded": "Si to 2 Ru; H to 1 Ru (×2)"}, "after": {"eV_against_the_top_on_the_structures_mesh": -2.14, "parting_Si1–H3_Å": 3.63, "bonded": "Si to 4 Ru; H to 3 Ru (×3)"}}, "at_the_top": {"bonds_to_the_slab_Å": {"Si1–Ru(s)": [2.41, 2.42], "H2–Ru(s)": [1.69], "H3–Ru(s)": [1.68]}, "own_bonds_Å": {"Si1–H2": 1.88, "Si1–H4": 1.5, "Si1–H5": 1.5}, "bader_charge_e": 0.05, "bader_charges_e": {"Si1": 1.88, "H2": -0.29, "H3": -0.26, "H4": -0.65, "H5": -0.64}, "work_function_eV": {"clean": 5.2, "with_it": 5.15}, "d_band_centre_of_the_bonded_atoms_when_clean_eV": -1.37, "largest_move_of_a_slab_atom_Å": 0.12, "wavenumbers_cm-1": "93i 53 224 297 339 344 478 557 616 716 932 1714 1742 2108 2112", "structure_Å": "Si1 0.00 0.00 2.04; H2 -0.07 -1.85 1.72; H3 -0.08 1.90 1.69; H4 1.29 0.01 2.81; H5 -1.09 0.01 3.07; Ru(s) -0.22 1.40 0.10; Ru(s) -0.22 -1.42 0.09"}}, "notes": ["Past the top further bonds part, to give SiH* + 3 H*, so the path doesn't end at the equation's products, and any backward rate follows only from detailed balance."], "doubts": ["Some of these results are doubtful; see the notes after them."], "notes_on_the_results": {"doubts": ["The top has an imaginary mode, of 93i cm⁻¹, so a lower structure may lie near.", "On PET-MAD the molecule broke as it landed in 28 of 32 tries, so it probably also has a faster way to split than this one."]}, "run_times": ["a search for a fragment's poses with the learned potential PET-MAD (61 atoms): 254 s on 16 vCPUs (AMD EPYC).", "a search for a step's saddles with the learned potential PET-MAD (61 atoms): 632 s on 16 vCPUs (Intel Xeon).", "rev-vdW-DF2 search for a saddle and its ends in our DFT code, with the learned potential PET-MAD choosing the steps, 2 runs (61 atoms): 329 to 1,723 s each on 16 vCPUs (AMD EPYC).", "rev-vdW-DF2 relaxation of a slab in our DFT code (56 atoms): 27 s on 16 vCPUs (AMD EPYC).", "rev-vdW-DF2 single point on a slab in our DFT code, with a search for lower electronic states, 3 runs (56 to 61 atoms): 19 to 255 s each on 16 vCPUs (AMD EPYC).", "r²SCAN+rVV10 single point on a slab in our DFT code, with a search for lower electronic states, 2 runs (56 to 61 atoms): 134 to 554 s each on 16 vCPUs (AMD EPYC, Intel Xeon).", "optB88-vdW single point on a slab in our DFT code, with a search for lower electronic states, 2 runs (56 to 61 atoms): 41 to 45 s each on 16 vCPUs (AMD EPYC).", "RPBE single point on a slab in our DFT code, with a search for lower electronic states, 2 runs (56 to 61 atoms): 34 to 65 s each on 16 vCPUs (AMD EPYC, Intel Xeon).", "searches for saddles and their ends with a learned potential, and not DFT (61 atoms): 30 s on one shared H100.", "rev-vdW-DF2 force constants of an adsorbate by finite differences in our DFT code (61 atoms): 938 s on 16 vCPUs (Intel Xeon)."]}